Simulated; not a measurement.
{"formula": "Pt3Bi2", "space_group": "Ibam", "property": "plasma frequency and Fermi velocity", "method": {"name": "r²SCAN", "program": "The DFT code and BoltzTraP2 26.3.1", "known_error": "In our tests on 28 metals, its plasma frequencies missed the measured ones by 13% in the median and were mostly too high, most of all in the magnets Fe and FeSn, at 1.7 and 2.6 times the measured."}, "notes": ["BoltzTraP2 interpolated the bands from 485 irreducible k-points. The sums over the Fermi surface are at 300 K, without spin–orbit coupling. The plasma frequency is Drude's, unscreened. All electrons are taken to have one mean free path λ, which isn't calculated. Correlations that make electrons heavier are left out."], "values": {"plasma_frequency_eV": 3.7, "rms_fermi_velocity_1e5_m_per_s": 5.83, "resistivity_times_mean_free_path_1e-16_ohm_m2": 23.6, "lowest_plasma_frequency_eV": 3.13, "highest_plasma_frequency_eV": 4.49, "resistivity_times_mean_free_path_along_best_axis_1e-16_ohm_m2": 18.1, "resistivity_times_mean_free_path_along_worst_axis_1e-16_ohm_m2": 30.3}, "structure": {"cell": {"a": 6.578, "b": 11.566, "c": 5.474}, "sites": [["Pt", "4a", 0, 0, 0.25], ["Pt", "8j", 0.1383, 0.4004, 0], ["Bi", "8j", 0.2414, 0.1583, 0]], "relaxed_in": "r²SCAN", "starting_structure": "a calculated one from the Alexandria database"}, "ground_state": {"method": "r²SCAN", "program": "dft", "energy_above_hull_meV_per_atom": 85, "magnetic_order": "none"}, "notes_on_the_results": {"notes": ["The plasma frequency is 4.49 eV along b, 3.34 along a and 3.13 along c, with a root mean square of 3.70. On their own k-mesh, these sums have 0.32 states per eV and atom at the Fermi level.", "The resistivity times λ is 18.1 × 10⁻¹⁶ Ω m² along b, 25.8 along a and 30.3 along c, with a harmonic mean of 23.6."]}, "run_times": {"this_property": ["r²SCAN single point with band energies, 5 runs (10 atoms, 240 k-points): from 12 s (bands at 165 k-points) to 25 s (bands at 485 k-points) on 16 vCPUs, summing to 85 s.", "BoltzTraP2, band interpolation and Boltzmann transport, 3 runs (10 atoms, 5 bands): from 6 s (77 irreducible k-points) to 6 s (485 irreducible k-points) on 4 vCPUs (AMD EPYC), summing to 18 s.", "Together these used 24 vCPU-minutes."]}}